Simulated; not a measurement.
{"material": "amorphous Al₀.₉Zr₀.₁O₁.₁₃N₀.₂₈ on GaN", "family": "amorphous insulators on GaN and silicon carbide", "design": {"channel": "GaN", "host": "Al", "guest": "Zr", "share": 0.1, "nitrogen": 0.2}, "what": "one periodic stack of amorphous Al₀.₉Zr₀.₁O₁.₁₃N₀.₂₈ and GaN(0001), with two interfaces", "formula": "Al49Ga120Zr5H18N137O67", "method": "Quenched from the melt with the learned potential PET-MAD, and partly relaxed in r²SCAN with the channel's inner planes held. The barriers use this stack's line-up, HSE06 edges for the channel, and dielectric-dependent PBE0 edges for the vibrating glass. The channel is two mirrored halves, whose backs are capped with hydrogen and face each other across a gap.", "check_against_measurements": {"summary": "Barriers for holes were compared with 18 photoemission values from three groups, mostly of simple oxides on GaN. A change of insulator within one group's values was 0.63 eV off, against 1.03 eV for predicting no change, but among the metal oxides alone it was hardly better than predicting no change. Barriers for electrons failed the same check (1.6 eV off, no better than no change), and oxynitrides, the interface's own dipole and the other properties are unchecked.", "properties": {"barrier for holes": {"bar": "missed, with an error in a change of 0.63 eV, where 0.5 was allowed and predicting no change gives 1.03", "least_change_taken_as_resolved": "0.65 eV"}}, "failed": {"barrier for electrons": "an error in a change of 1.63 eV, against a bar of 0.50 and 1.60 for predicting no change"}}, "known_limit": "Against 12 measured cases on GaN and SiC, ten of this method's conduction edges were within about 0.8 eV, as often high as low. MgO's was about 3 eV too low, and that of an oxide of Al and Ti 1.5 eV too high. So a change in the barrier for electrons between insulators was no better than predicting none.", "caveats": ["By our own rule, a cell is partly crystallised if its cations' strongest Bragg peak is over half a perfect crystal's. Glassy ones have 0.15 to 0.4 of it, and some lie between.", "The hybrid's gaps of these glasses can miss those of real films by about 2 eV either way. Silica's is 9.9 eV against a measured 8.9 (Afanas'ev and Stesmans, 2000), and MgO's barriers on GaN are 2.3 eV for holes and 0.1 for electrons, against a measured 1.2 and 2.8 (Supardan and colleagues, 2019)."], "against_photoemission": "This very pair wasn't compared. In the check's Al₂O₃ on GaN, the insulator's conduction edge over the channel's valence edge is 0.13 eV above the median of 3 series of measurements (whose values span 0.8 eV), and the barrier for holes is within 0.1 eV of the median of 2 series of measurements (whose values span 0.8 eV). Nitrogen moves the valence edge, and this design may miss by another amount.", "quench_ps": 13.8, "partly_crystallised": false, "strongest_bragg_peak_of_the_cations": 0.213, "barriers_ev": {"electrons": 1.92, "holes": 0.767}, "r2scan_gap_at_one_k_point_ev": 1.914, "largest_force_left_ev_angstrom": 0.067, "structure_from_learned_potential": {"lattice_angstrom": [[9.567, 5.524, 0.0], [-9.567, 5.524, 0.0], [0.0, 0.0, 45.714]], "sites_fractional": [["Ga", 0.0046, 0.4995, 0.6127], ["Ga", 0.1731, 0.8418, 0.6136], ["Ga", 0.0023, 0.0011, 0.6137], ["Ga", 0.1688, 0.3264, 0.6145], ["Ga", 0.337, 0.6658, 0.6133], ["Ga", 0.3446, 0.1736, 0.6182], ["Ga", 0.5102, 0.5055, 0.6106], ["Ga", 0.665, 0.8334, 0.6138], ["Ga", 0.5013, 0.0021, 0.6135], ["Ga", 0.6733, 0.3403, 0.6159], ["Ga", 0.8433, 0.6759, 0.609], ["Ga", 0.8339, 0.1661, 0.6135], ["N", 0.1708, 0.6707, 0.601], ["N", 0.3396, 0.0075, 0.6003], ["N", 0.174, 0.1644, 0.6007], ["N", 0.3358, 0.4971, 0.5996], ["N", 0.4993, 0.8344, 0.5993], ["N", 0.5067, 0.336, 0.6001], ["N", 0.674, 0.675, 0.5977], ["N", 0.8339, 0.9987, 0.6], ["N", 0.6682, 0.1704, 0.6002], ["N", 0.8395, 0.5033, 0.5993], ["N", 0.0102, 0.8424, 0.5979], ["N", 0.0036, 0.3313, 0.5992], ["Ga", 0.1671, 0.6674, 0.5573], ["Ga", 0.3343, 0.0019, 0.5575], ["Ga", 0.1686, 0.1666, 0.5578], ["Ga", 0.3328, 0.499, 0.5569], ["Ga", 0.4998, 0.8336, 0.5568], ["Ga", 0.5005, 0.3323, 0.5574], ["Ga", 0.6673, 0.6684, 0.5557], ["Ga", 0.8334, 0.9996, 0.5571], ["Ga", 0.6667, 0.1673, 0.5574], ["Ga", 0.8334, 0.499, 0.5567], ["Ga", 0.0021, 0.8357, 0.556], ["Ga", 0.0005, 0.3325, 0.5569], ["N", 0.0, 0.5, 0.543], ["N", 0.1667, 0.8333, 0.543], ["N", 0.0, 0.0, 0.543], ["N", 0.1667, 0.3333, 0.543], ["N", 0.3333, 0.6667, 0.543], ["N", 0.3333, 0.1667, 0.543], ["N", 0.5, 0.5, 0.543], ["N", 0.6667, 0.8333, 0.543], ["N", 0.5, 0.0, 0.543], ["N", 0.6667, 0.3333, 0.543], ["N", 0.8333, 0.6667, 0.543], ["N", 0.8333, 0.1667, 0.543], ["Ga", 0.0, 0.5, 0.5001], ["Ga", 0.1667, 0.8333, 0.5001], ["Ga", 0.0, 0.0, 0.5001], ["Ga", 0.1667, 0.3333, 0.5001], ["Ga", 0.3333, 0.6667, 0.5001], ["Ga", 0.3333, 0.1667, 0.5001], ["Ga", 0.5, 0.5, 0.5001], ["Ga", 0.6667, 0.8333, 0.5001], ["Ga", 0.5, 0.0, 0.5001], ["Ga", 0.6667, 0.3333, 0.5001], ["Ga", 0.8333, 0.6667, 0.5001], ["Ga", 0.8333, 0.1667, 0.5001], ["N", 0.1667, 0.6667, 0.4861], ["N", 0.3333, 1.0, 0.4861], ["N", 0.1667, 0.1667, 0.4861], ["N", 0.3333, 0.5, 0.4861], ["N", 0.5, 0.8333, 0.4861], ["N", 0.5, 0.3333, 0.4861], ["N", 0.6667, 0.6667, 0.4861], ["N", 0.8333, 1.0, 0.4861], ["N", 0.6667, 0.1667, 0.4861], ["N", 0.8333, 0.5, 0.4861], ["N", 0.0, 0.8333, 0.4861], ["N", 1.0, 0.3333, 0.4861], ["Ga", 0.1667, 0.6667, 0.4433], ["Ga", 0.3333, 1.0, 0.4433], ["Ga", 0.1667, 0.1667, 0.4433], ["Ga", 0.3333, 0.5, 0.4433], ["Ga", 0.5, 0.8333, 0.4433], ["Ga", 0.5, 0.3333, 0.4433], ["Ga", 0.6667, 0.6667, 0.4433], ["Ga", 0.8333, 1.0, 0.4433], ["Ga", 0.6667, 0.1667, 0.4433], ["Ga", 0.8333, 0.5, 0.4433], ["Ga", 0.0, 0.8333, 0.4433], ["Ga", 1.0, 0.3333, 0.4433], ["N", 0.0, 0.5, 0.4293], ["N", 0.1667, 0.8333, 0.4293], ["N", 0.0, 0.0, 0.4293], ["N", 0.1667, 0.3333, 0.4293], ["N", 0.3333, 0.6667, 0.4293], ["N", 0.3333, 0.1667, 0.4293], ["N", 0.5, 0.5, 0.4293], ["N", 0.6667, 0.8333, 0.4293], ["N", 0.5, 0.0, 0.4293], ["N", 0.6667, 0.3333, 0.4293], ["N", 0.8333, 0.6667, 0.4293], ["N", 0.8333, 0.1667, 0.4293], ["Ga", 0.0, 0.5, 0.3865], ["Ga", 0.1667, 0.8333, 0.3865], ["Ga", 0.0, 0.0, 0.3865], ["Ga", 0.1667, 0.3333, 0.3865], ["Ga", 0.3333, 0.6667, 0.3865], ["Ga", 0.3333, 0.1667, 0.3865], ["Ga", 0.5, 0.5, 0.3865], ["Ga", 0.6667, 0.8333, 0.3865], ["Ga", 0.5, 0.0, 0.3865], ["Ga", 0.6667, 0.3333, 0.3865], ["Ga", 0.8333, 0.6667, 0.3865], ["Ga", 0.8333, 0.1667, 0.3865], ["N", 0.1667, 0.6667, 0.3725], ["N", 0.3333, 1.0, 0.3725], ["N", 0.1667, 0.1667, 0.3725], ["N", 0.3333, 0.5, 0.3725], ["N", 0.5, 0.8333, 0.3725], ["N", 0.5, 0.3333, 0.3725], ["N", 0.6667, 0.6667, 0.3725], ["N", 0.8333, 1.0, 0.3725], ["N", 0.6667, 0.1667, 0.3725], ["N", 0.8333, 0.5, 0.3725], ["N", 0.0, 0.8333, 0.3725], ["N", 1.0, 0.3333, 0.3725], ["H", 0.3333, 1.0, 0.3502], ["H", 0.1667, 0.1667, 0.3502], ["H", 0.3333, 0.5, 0.3502], ["H", 0.5, 0.8333, 0.3502], ["H", 0.6667, 0.6667, 0.3502], ["H", 0.6667, 0.1667, 0.3502], ["H", 0.8333, 0.5, 0.3502], ["H", 0.0, 0.8333, 0.3502], ["H", 1.0, 0.3333, 0.3502], ["Ga", 0.0077, 0.5054, 0.0004], ["Ga", 0.1719, 0.8317, 0.0], ["Ga", 0.9922, 0.9932, 0.003], ["Ga", 0.1703, 0.3334, 0.9986], ["Ga", 0.3335, 0.6614, 0.999], ["Ga", 0.3341, 0.1661, 0.0011], ["Ga", 0.5053, 0.5014, 0.0012], ["Ga", 0.6651, 0.835, 0.9991], ["Ga", 0.5051, 0.0061, 0.0009], ["Ga", 0.6715, 0.3355, 0.0013], ["Ga", 0.8356, 0.6686, 0.9992], ["Ga", 0.8403, 0.1713, 0.9994], ["N", 0.1736, 0.6682, 0.0148], ["N", 0.3356, 0.0002, 0.0141], ["N", 0.1645, 0.1641, 0.0134], ["N", 0.336, 0.4978, 0.0139], ["N", 0.4982, 0.8328, 0.0127], ["N", 0.5009, 0.3329, 0.0148], ["N", 0.6699, 0.6714, 0.0139], ["N", 0.8283, 0.0002, 0.0145], ["N", 0.6737, 0.17, 0.0144], ["N", 0.8386, 0.5032, 0.0138], ["N", 0.0039, 0.8317, 0.0143], ["N", 0.0062, 0.3363, 0.014], ["Ga", 0.1677, 0.6668, 0.057], ["Ga", 0.3333, 0.9995, 0.0569], ["Ga", 0.1667, 0.1671, 0.0567], ["Ga", 0.3332, 0.4997, 0.0566], ["Ga", 0.4995, 0.8328, 0.0563], ["Ga", 0.5, 0.3334, 0.0572], ["Ga", 0.6674, 0.6678, 0.0567], ["Ga", 0.8319, 0.0003, 0.0571], ["Ga", 0.6683, 0.1674, 0.0569], ["Ga", 0.8343, 0.5007, 0.0566], ["Ga", 0.0005, 0.8323, 0.0569], ["Ga", 0.001, 0.3338, 0.0565], ["N", 0.0, 0.5, 0.0708], ["N", 0.1667, 0.8333, 0.0708], ["N", 0.0, 0.0, 0.0708], ["N", 0.1667, 0.3333, 0.0708], ["N", 0.3333, 0.6667, 0.0708], ["N", 0.3333, 0.1667, 0.0708], ["N", 0.5, 0.5, 0.0708], ["N", 0.6667, 0.8333, 0.0708], ["N", 0.5, 0.0, 0.0708], ["N", 0.6667, 0.3333, 0.0708], ["N", 0.8333, 0.6667, 0.0708], ["N", 0.8333, 0.1667, 0.0708], ["Ga", 0.0, 0.5, 0.1136], ["Ga", 0.1667, 0.8333, 0.1136], ["Ga", 0.0, 0.0, 0.1136], ["Ga", 0.1667, 0.3333, 0.1136], ["Ga", 0.3333, 0.6667, 0.1136], ["Ga", 0.3333, 0.1667, 0.1136], ["Ga", 0.5, 0.5, 0.1136], ["Ga", 0.6667, 0.8333, 0.1136], ["Ga", 0.5, 0.0, 0.1136], ["Ga", 0.6667, 0.3333, 0.1136], ["Ga", 0.8333, 0.6667, 0.1136], ["Ga", 0.8333, 0.1667, 0.1136], ["N", 0.1667, 0.6667, 0.1276], ["N", 0.3333, 1.0, 0.1276], ["N", 0.1667, 0.1667, 0.1276], ["N", 0.3333, 0.5, 0.1276], ["N", 0.5, 0.8333, 0.1276], ["N", 0.5, 0.3333, 0.1276], ["N", 0.6667, 0.6667, 0.1276], ["N", 0.8333, 1.0, 0.1276], ["N", 0.6667, 0.1667, 0.1276], ["N", 0.8333, 0.5, 0.1276], ["N", 0.0, 0.8333, 0.1276], ["N", 1.0, 0.3333, 0.1276], ["Ga", 0.1667, 0.6667, 0.1704], ["Ga", 0.3333, 1.0, 0.1704], ["Ga", 0.1667, 0.1667, 0.1704], ["Ga", 0.3333, 0.5, 0.1704], ["Ga", 0.5, 0.8333, 0.1704], ["Ga", 0.5, 0.3333, 0.1704], ["Ga", 0.6667, 0.6667, 0.1704], ["Ga", 0.8333, 1.0, 0.1704], ["Ga", 0.6667, 0.1667, 0.1704], ["Ga", 0.8333, 0.5, 0.1704], ["Ga", 0.0, 0.8333, 0.1704], ["Ga", 1.0, 0.3333, 0.1704], ["N", 0.0, 0.5, 0.1844], ["N", 0.1667, 0.8333, 0.1844], ["N", 0.0, 0.0, 0.1844], ["N", 0.1667, 0.3333, 0.1844], ["N", 0.3333, 0.6667, 0.1844], ["N", 0.3333, 0.1667, 0.1844], ["N", 0.5, 0.5, 0.1844], ["N", 0.6667, 0.8333, 0.1844], ["N", 0.5, 0.0, 0.1844], ["N", 0.6667, 0.3333, 0.1844], ["N", 0.8333, 0.6667, 0.1844], ["N", 0.8333, 0.1667, 0.1844], ["Ga", 0.0, 0.5, 0.2273], ["Ga", 0.1667, 0.8333, 0.2273], ["Ga", 0.0, 0.0, 0.2273], ["Ga", 0.1667, 0.3333, 0.2273], ["Ga", 0.3333, 0.6667, 0.2273], ["Ga", 0.3333, 0.1667, 0.2273], ["Ga", 0.5, 0.5, 0.2273], ["Ga", 0.6667, 0.8333, 0.2273], ["Ga", 0.5, 0.0, 0.2273], ["Ga", 0.6667, 0.3333, 0.2273], ["Ga", 0.8333, 0.6667, 0.2273], ["Ga", 0.8333, 0.1667, 0.2273], ["N", 0.1667, 0.6667, 0.2413], ["N", 0.3333, 1.0, 0.2413], ["N", 0.1667, 0.1667, 0.2413], ["N", 0.3333, 0.5, 0.2413], ["N", 0.5, 0.8333, 0.2413], ["N", 0.5, 0.3333, 0.2413], ["N", 0.6667, 0.6667, 0.2413], ["N", 0.8333, 1.0, 0.2413], ["N", 0.6667, 0.1667, 0.2413], ["N", 0.8333, 0.5, 0.2413], ["N", 0.0, 0.8333, 0.2413], ["N", 1.0, 0.3333, 0.2413], ["H", 0.3333, 1.0, 0.2636], ["H", 0.1667, 0.1667, 0.2636], ["H", 0.3333, 0.5, 0.2636], ["H", 0.5, 0.8333, 0.2636], ["H", 0.6667, 0.6667, 0.2636], ["H", 0.6667, 0.1667, 0.2636], ["H", 0.8333, 0.5, 0.2636], ["H", 0.0, 0.8333, 0.2636], ["H", 1.0, 0.3333, 0.2636], ["O", 0.7912, 0.9738, 0.8516], ["Al", 0.375, 0.1501, 0.7345], ["O", 0.2249, 0.6946, 0.7578], ["Al", 0.65, 0.9943, 0.6693], ["O", 0.378, 0.4644, 0.6892], ["Al", 0.5188, 0.3889, 0.8351], ["O", 0.1245, 0.9606, 0.7018], ["Al", 0.0752, 0.3483, 0.8254], ["O", 0.8878, 0.751, 0.8572], ["O", 0.6425, 0.344, 0.8169], ["O", 0.4239, 0.6913, 0.7147], ["Al", 0.7058, 0.7608, 0.7839], ["Al", 0.8001, 0.3716, 0.835], ["N", 0.7028, 0.3686, 0.6577], ["Al", 0.321, 0.5002, 0.7228], ["Al", 0.2138, 0.6809, 0.9342], ["Al", 0.2549, 0.4798, 0.8812], ["O", 0.1672, 0.5233, 0.9095], ["O", 0.325, 0.1538, 0.96], ["Al", 0.1537, 0.8551, 0.7269], ["O", 0.5657, 0.6958, 0.8069], ["N", 0.2661, 0.8963, 0.8638], ["Al", 0.014, 0.8542, 0.6708], ["O", 0.269, 0.2162, 0.7169], ["Al", 0.0849, 0.077, 0.7236], ["Al", 0.9785, 0.0785, 0.7865], ["N", 0.8511, 0.473, 0.8673], ["Al", 0.9787, 0.149, 0.6702], ["Al", 0.146, 0.5224, 0.7716], ["O", 0.2126, 0.5134, 0.8068], ["O", 0.3766, 0.7976, 0.8112], ["O", 0.6848, 0.8496, 0.7546], ["Al", 0.5759, 0.4596, 0.7448], ["N", 0.4807, 0.1182, 0.7076], ["O", 0.4927, 0.9955, 0.6555], ["Al", 0.5521, 0.2128, 0.7885], ["N", 0.8251, 0.6665, 0.9577], ["O", 0.644, 0.69, 0.698], ["O", 0.0062, 0.8834, 0.9189], ["O", 0.5149, 0.5147, 0.9602], ["Al", 0.3993, 0.9447, 0.8914], ["O", 0.5325, 0.3414, 0.9198], ["Al", 0.5839, 0.068, 0.7323], ["O", 0.724, 0.6118, 0.9088], ["O", 0.1789, 0.8654, 0.8023], ["O", 0.3916, 0.6137, 0.8575], ["O", 0.1771, 0.8818, 0.6535], ["Al", 0.89, 0.901, 0.8404], ["Al", 0.9856, 0.4966, 0.8943], ["Al", 0.8443, 0.3303, 0.6688], ["O", 0.9041, 0.9214, 0.728], ["O", 0.5635, 0.5508, 0.6496], ["Al", 0.3943, 0.9309, 0.8354], ["O", 0.916, 0.335, 0.9137], ["Al", 0.5488, 0.2687, 0.6825], ["O", 0.9051, 0.7048, 0.6999], ["Al", 0.6517, 0.4884, 0.9412], ["O", 0.1629, 0.798, 0.9599], ["Al", 0.0041, 0.7366, 0.9398], ["O", 0.8701, 0.1207, 0.7659], ["O", 0.4318, 0.0872, 0.9109], ["Al", 0.4002, 0.3003, 0.8945], ["O", 0.0153, 0.7806, 0.7523], ["O", 0.6075, 0.4194, 0.7083], ["O", 0.8845, 0.2066, 0.9596], ["O", 0.0487, 0.5218, 0.9606], ["Al", 0.493, 0.64, 0.6708], ["O", 0.6403, 0.7812, 0.8947], ["O", 0.671, 0.1938, 0.7636], ["O", 0.4086, 0.4089, 0.8109], ["N", 0.3922, 0.4723, 0.9032], ["Al", 0.5297, 0.6108, 0.8799], ["O", 0.877, 0.7113, 0.6484], ["N", 0.4678, 0.2804, 0.7636], ["O", 0.5271, 0.0374, 0.9608], ["Al", 0.8619, 0.7468, 0.7342], ["O", 0.1043, 0.2312, 0.8036], ["Al", 0.5479, 0.9152, 0.939], ["O", 0.9755, 0.4094, 0.7574], ["Zr", 0.1355, 0.1267, 0.9416], ["O", 0.267, 0.8315, 0.7029], ["Al", 0.8417, 0.1578, 0.9223], ["O", 0.9637, 0.1087, 0.9106], ["Al", 0.0665, 0.8963, 0.783], ["Al", 0.8272, 0.0288, 0.7313], ["Al", 0.3446, 0.7793, 0.7294], ["Al", 0.2915, 0.2849, 0.6784], ["O", 0.6793, 0.0228, 0.9117], ["Al", 0.3289, 0.8869, 0.782], ["Al", 0.8469, 0.2634, 0.7771], ["O", 0.655, 0.8513, 0.9571], ["Zr", 0.2993, 0.3249, 0.7773], ["Al", 0.0082, 0.3466, 0.7224], ["N", 0.1504, 0.3014, 0.6567], ["O", 0.7229, 0.6269, 0.7575], ["O", 0.441, 0.4966, 0.7486], ["O", 0.0121, 0.4672, 0.6532], ["N", 0.6651, 0.9828, 0.7095], ["N", 0.0585, 0.678, 0.9081], ["N", 0.3739, 0.1899, 0.6606], ["Al", 0.4955, 0.187, 0.942], ["O", 0.2755, 0.9816, 0.7513], ["O", 0.9856, 0.9955, 0.656], ["Al", 0.358, 0.4924, 0.9424], ["O", 0.4245, 0.263, 0.8596], ["Zr", 0.0837, 0.8513, 0.8778], ["O", 0.6482, 0.3374, 0.9618], ["O", 0.1142, 0.0784, 0.764], ["O", 0.2183, 0.1775, 0.9016], ["O", 0.4486, 0.0513, 0.805], ["Al", 0.6614, 0.9345, 0.8761], ["Al", 0.0399, 0.3761, 0.9439], ["N", 0.8986, 0.3161, 0.8145], ["N", 0.113, 0.3317, 0.8631], ["Al", 0.398, 0.652, 0.8189], ["Zr", 0.7956, 0.812, 0.9309], ["O", 0.6149, 0.8273, 0.654], ["O", 0.6149, 0.5445, 0.8562], ["O", 0.1969, 0.4108, 0.7523], ["O", 0.5237, 0.9555, 0.8634], ["N", 0.1811, 0.3333, 0.9554], ["O", 0.3878, 0.8203, 0.9187], ["O", 0.8573, 0.3273, 0.7058], ["O", 0.1605, 0.488, 0.7051], ["O", 0.4622, 0.9158, 0.7522], ["Al", 0.1717, 0.4776, 0.6673], ["Al", 0.343, 0.992, 0.6763], ["Zr", 0.7248, 0.5728, 0.6765], ["Al", 0.0771, 0.1635, 0.8779], ["N", 0.8997, 0.8921, 0.7993], ["Al", 0.6063, 0.796, 0.7212], ["O", 0.3311, 0.6237, 0.6535], ["O", 0.051, 0.0137, 0.8586], ["N", 0.9913, 0.17, 0.711], ["Al", 0.7762, 0.5846, 0.8731], ["N", 0.8187, 0.1524, 0.6554], ["O", 0.9628, 0.9802, 0.963], ["O", 0.332, 0.6346, 0.9579]]}, "structure_after_r2scan": {"lattice_angstrom": [[9.567, 5.524, 0.0], [-9.567, 5.524, 0.0], [0.0, 0.0, 45.714]], "sites_fractional": [["Ga", 0.9992, 0.4956, 0.6129], ["Ga", 0.1674, 0.838, 0.6139], ["Ga", 0.9971, 0.9973, 0.6139], ["Ga", 0.1624, 0.322, 0.6146], ["Ga", 0.3319, 0.6621, 0.6135], ["Ga", 0.3388, 0.1699, 0.6184], ["Ga", 0.5046, 0.5016, 0.6107], ["Ga", 0.6602, 0.8298, 0.6142], ["Ga", 0.4953, 0.998, 0.6138], ["Ga", 0.6672, 0.3362, 0.6159], ["Ga", 0.8378, 0.6715, 0.6094], ["Ga", 0.8279, 0.1622, 0.6137], ["N", 0.1661, 0.6673, 0.6011], ["N", 0.3341, 0.0036, 0.6004], ["N", 0.1686, 0.1606, 0.6007], ["N", 0.3308, 0.4938, 0.5997], ["N", 0.4947, 0.8309, 0.5995], ["N", 0.5015, 0.3328, 0.6001], ["N", 0.6693, 0.6716, 0.598], ["N", 0.8292, 0.9954, 0.6001], ["N", 0.6626, 0.1665, 0.6003], ["N", 0.8347, 0.4997, 0.5995], ["N", 0.0047, 0.8384, 0.5982], ["N", 0.9984, 0.3279, 0.5992], ["Ga", 0.1667, 0.6672, 0.5575], ["Ga", 0.3338, 0.0016, 0.5577], ["Ga", 0.1679, 0.1659, 0.5578], ["Ga", 0.3323, 0.4986, 0.557], ["Ga", 0.4994, 0.8334, 0.5569], ["Ga", 0.4999, 0.3319, 0.5574], ["Ga", 0.6669, 0.6682, 0.556], ["Ga", 0.8328, 0.9993, 0.5573], ["Ga", 0.6661, 0.167, 0.5575], ["Ga", 0.833, 0.4987, 0.5568], ["Ga", 0.0016, 0.8353, 0.5562], ["Ga", 0.0, 0.3321, 0.557], ["N", 0.0, 0.5, 0.543], ["N", 0.1667, 0.8333, 0.543], ["N", 0.0, 0.0, 0.543], ["N", 0.1667, 0.3333, 0.543], ["N", 0.3333, 0.6667, 0.543], ["N", 0.3333, 0.1667, 0.543], ["N", 0.5, 0.5, 0.543], ["N", 0.6667, 0.8333, 0.543], ["N", 0.5, 0.0, 0.543], ["N", 0.6667, 0.3333, 0.543], ["N", 0.8333, 0.6667, 0.543], ["N", 0.8333, 0.1667, 0.543], ["Ga", 0.0, 0.5, 0.5001], ["Ga", 0.1667, 0.8333, 0.5001], ["Ga", 0.0, 0.0, 0.5001], ["Ga", 0.1667, 0.3333, 0.5001], ["Ga", 0.3333, 0.6667, 0.5001], ["Ga", 0.3333, 0.1667, 0.5001], ["Ga", 0.5, 0.5, 0.5001], ["Ga", 0.6667, 0.8333, 0.5001], ["Ga", 0.5, 0.0, 0.5001], ["Ga", 0.6667, 0.3333, 0.5001], ["Ga", 0.8333, 0.6667, 0.5001], ["Ga", 0.8333, 0.1667, 0.5001], ["N", 0.1667, 0.6667, 0.4861], ["N", 0.3333, 1.0, 0.4861], ["N", 0.1667, 0.1667, 0.4861], ["N", 0.3333, 0.5, 0.4861], ["N", 0.5, 0.8333, 0.4861], ["N", 0.5, 0.3333, 0.4861], ["N", 0.6667, 0.6667, 0.4861], ["N", 0.8333, 1.0, 0.4861], ["N", 0.6667, 0.1667, 0.4861], ["N", 0.8333, 0.5, 0.4861], ["N", 0.0, 0.8333, 0.4861], ["N", 1.0, 0.3333, 0.4861], ["Ga", 0.1667, 0.6667, 0.4433], ["Ga", 0.3333, 1.0, 0.4433], ["Ga", 0.1667, 0.1667, 0.4433], ["Ga", 0.3333, 0.5, 0.4433], ["Ga", 0.5, 0.8333, 0.4433], ["Ga", 0.5, 0.3333, 0.4433], ["Ga", 0.6667, 0.6667, 0.4433], ["Ga", 0.8333, 1.0, 0.4433], ["Ga", 0.6667, 0.1667, 0.4433], ["Ga", 0.8333, 0.5, 0.4433], ["Ga", 0.0, 0.8333, 0.4433], ["Ga", 1.0, 0.3333, 0.4433], ["N", 0.0, 0.5, 0.4293], ["N", 0.1667, 0.8333, 0.4293], ["N", 0.0, 0.0, 0.4293], ["N", 0.1667, 0.3333, 0.4293], ["N", 0.3333, 0.6667, 0.4293], ["N", 0.3333, 0.1667, 0.4293], ["N", 0.5, 0.5, 0.4293], ["N", 0.6667, 0.8333, 0.4293], ["N", 0.5, 0.0, 0.4293], ["N", 0.6667, 0.3333, 0.4293], ["N", 0.8333, 0.6667, 0.4293], ["N", 0.8333, 0.1667, 0.4293], ["Ga", 0.0, 0.5, 0.3865], ["Ga", 0.1667, 0.8333, 0.3865], ["Ga", 0.0, 0.0, 0.3865], ["Ga", 0.1667, 0.3333, 0.3865], ["Ga", 0.3333, 0.6667, 0.3865], ["Ga", 0.3333, 0.1667, 0.3865], ["Ga", 0.5, 0.5, 0.3865], ["Ga", 0.6667, 0.8333, 0.3865], ["Ga", 0.5, 0.0, 0.3865], ["Ga", 0.6667, 0.3333, 0.3865], ["Ga", 0.8333, 0.6667, 0.3865], ["Ga", 0.8333, 0.1667, 0.3865], ["N", 0.1667, 0.6667, 0.3725], ["N", 0.3333, 1.0, 0.3725], ["N", 0.1667, 0.1667, 0.3725], ["N", 0.3333, 0.5, 0.3725], ["N", 0.5, 0.8333, 0.3725], ["N", 0.5, 0.3333, 0.3725], ["N", 0.6667, 0.6667, 0.3725], ["N", 0.8333, 1.0, 0.3725], ["N", 0.6667, 0.1667, 0.3725], ["N", 0.8333, 0.5, 0.3725], ["N", 0.0, 0.8333, 0.3725], ["N", 1.0, 0.3333, 0.3725], ["H", 0.3333, 1.0, 0.3502], ["H", 0.1667, 0.1667, 0.3502], ["H", 0.3333, 0.5, 0.3502], ["H", 0.5, 0.8333, 0.3502], ["H", 0.6667, 0.6667, 0.3502], ["H", 0.6667, 0.1667, 0.3502], ["H", 0.8333, 0.5, 0.3502], ["H", 0.0, 0.8333, 0.3502], ["H", 1.0, 0.3333, 0.3502], ["Ga", 0.0057, 0.5051, 0.0004], ["Ga", 0.1693, 0.8316, 0.9998], ["Ga", 0.9904, 0.9932, 0.0028], ["Ga", 0.1678, 0.3338, 0.9986], ["Ga", 0.3316, 0.6619, 0.9992], ["Ga", 0.3328, 0.1667, 0.0011], ["Ga", 0.5032, 0.502, 0.0011], ["Ga", 0.6634, 0.8358, 0.999], ["Ga", 0.5038, 0.0067, 0.0009], ["Ga", 0.6695, 0.3359, 0.001], ["Ga", 0.8333, 0.6688, 0.9988], ["Ga", 0.839, 0.1724, 0.9993], ["N", 0.1719, 0.6687, 0.0148], ["N", 0.3338, 0.0003, 0.014], ["N", 0.1629, 0.1642, 0.0135], ["N", 0.3343, 0.4983, 0.014], ["N", 0.4968, 0.8334, 0.0129], ["N", 0.4995, 0.3337, 0.0148], ["N", 0.6681, 0.6721, 0.0139], ["N", 0.827, 0.0009, 0.0144], ["N", 0.6725, 0.1709, 0.0144], ["N", 0.8368, 0.5035, 0.0137], ["N", 0.002, 0.8318, 0.0143], ["N", 0.0045, 0.3368, 0.0142], ["Ga", 0.1676, 0.667, 0.0569], ["Ga", 0.333, 0.9995, 0.0567], ["Ga", 0.1664, 0.1672, 0.0566], ["Ga", 0.333, 0.4996, 0.0566], ["Ga", 0.4994, 0.8329, 0.0562], ["Ga", 0.5, 0.3335, 0.0571], ["Ga", 0.6674, 0.668, 0.0565], ["Ga", 0.8315, 0.0002, 0.0569], ["Ga", 0.6681, 0.1675, 0.0568], ["Ga", 0.8342, 0.5008, 0.0565], ["Ga", 0.0003, 0.8322, 0.0568], ["Ga", 0.0008, 0.3338, 0.0565], ["N", 0.0, 0.5, 0.0708], ["N", 0.1667, 0.8333, 0.0708], ["N", 0.0, 0.0, 0.0708], ["N", 0.1667, 0.3333, 0.0708], ["N", 0.3333, 0.6667, 0.0708], ["N", 0.3333, 0.1667, 0.0708], ["N", 0.5, 0.5, 0.0708], ["N", 0.6667, 0.8333, 0.0708], ["N", 0.5, 0.0, 0.0708], ["N", 0.6667, 0.3333, 0.0708], ["N", 0.8333, 0.6667, 0.0708], ["N", 0.8333, 0.1667, 0.0708], ["Ga", 0.0, 0.5, 0.1136], ["Ga", 0.1667, 0.8333, 0.1136], ["Ga", 0.0, 0.0, 0.1136], ["Ga", 0.1667, 0.3333, 0.1136], ["Ga", 0.3333, 0.6667, 0.1136], ["Ga", 0.3333, 0.1667, 0.1136], ["Ga", 0.5, 0.5, 0.1136], ["Ga", 0.6667, 0.8333, 0.1136], ["Ga", 0.5, 0.0, 0.1136], ["Ga", 0.6667, 0.3333, 0.1136], ["Ga", 0.8333, 0.6667, 0.1136], ["Ga", 0.8333, 0.1667, 0.1136], ["N", 0.1667, 0.6667, 0.1276], ["N", 0.3333, 1.0, 0.1276], ["N", 0.1667, 0.1667, 0.1276], ["N", 0.3333, 0.5, 0.1276], ["N", 0.5, 0.8333, 0.1276], ["N", 0.5, 0.3333, 0.1276], ["N", 0.6667, 0.6667, 0.1276], ["N", 0.8333, 1.0, 0.1276], ["N", 0.6667, 0.1667, 0.1276], ["N", 0.8333, 0.5, 0.1276], ["N", 0.0, 0.8333, 0.1276], ["N", 1.0, 0.3333, 0.1276], ["Ga", 0.1667, 0.6667, 0.1704], ["Ga", 0.3333, 1.0, 0.1704], ["Ga", 0.1667, 0.1667, 0.1704], ["Ga", 0.3333, 0.5, 0.1704], ["Ga", 0.5, 0.8333, 0.1704], ["Ga", 0.5, 0.3333, 0.1704], ["Ga", 0.6667, 0.6667, 0.1704], ["Ga", 0.8333, 1.0, 0.1704], ["Ga", 0.6667, 0.1667, 0.1704], ["Ga", 0.8333, 0.5, 0.1704], ["Ga", 0.0, 0.8333, 0.1704], ["Ga", 1.0, 0.3333, 0.1704], ["N", 0.0, 0.5, 0.1844], ["N", 0.1667, 0.8333, 0.1844], ["N", 0.0, 0.0, 0.1844], ["N", 0.1667, 0.3333, 0.1844], ["N", 0.3333, 0.6667, 0.1844], ["N", 0.3333, 0.1667, 0.1844], ["N", 0.5, 0.5, 0.1844], ["N", 0.6667, 0.8333, 0.1844], ["N", 0.5, 0.0, 0.1844], ["N", 0.6667, 0.3333, 0.1844], ["N", 0.8333, 0.6667, 0.1844], ["N", 0.8333, 0.1667, 0.1844], ["Ga", 0.0, 0.5, 0.2273], ["Ga", 0.1667, 0.8333, 0.2273], ["Ga", 0.0, 0.0, 0.2273], ["Ga", 0.1667, 0.3333, 0.2273], ["Ga", 0.3333, 0.6667, 0.2273], ["Ga", 0.3333, 0.1667, 0.2273], ["Ga", 0.5, 0.5, 0.2273], ["Ga", 0.6667, 0.8333, 0.2273], ["Ga", 0.5, 0.0, 0.2273], ["Ga", 0.6667, 0.3333, 0.2273], ["Ga", 0.8333, 0.6667, 0.2273], ["Ga", 0.8333, 0.1667, 0.2273], ["N", 0.1667, 0.6667, 0.2413], ["N", 0.3333, 1.0, 0.2413], ["N", 0.1667, 0.1667, 0.2413], ["N", 0.3333, 0.5, 0.2413], ["N", 0.5, 0.8333, 0.2413], ["N", 0.5, 0.3333, 0.2413], ["N", 0.6667, 0.6667, 0.2413], ["N", 0.8333, 1.0, 0.2413], ["N", 0.6667, 0.1667, 0.2413], ["N", 0.8333, 0.5, 0.2413], ["N", 0.0, 0.8333, 0.2413], ["N", 1.0, 0.3333, 0.2413], ["H", 0.3333, 1.0, 0.2636], ["H", 0.1667, 0.1667, 0.2636], ["H", 0.3333, 0.5, 0.2636], ["H", 0.5, 0.8333, 0.2636], ["H", 0.6667, 0.6667, 0.2636], ["H", 0.6667, 0.1667, 0.2636], ["H", 0.8333, 0.5, 0.2636], ["H", 0.0, 0.8333, 0.2636], ["H", 1.0, 0.3333, 0.2636], ["O", 0.7849, 0.9737, 0.8519], ["Al", 0.3606, 0.1417, 0.7347], ["O", 0.2075, 0.6886, 0.7582], ["Al", 0.6389, 0.9873, 0.6696], ["O", 0.3645, 0.4577, 0.6894], ["Al", 0.5056, 0.3854, 0.8351], ["O", 0.1095, 0.9511, 0.7023], ["Al", 0.0616, 0.3425, 0.8261], ["O", 0.8749, 0.7473, 0.8569], ["O", 0.6289, 0.3402, 0.8171], ["O", 0.4094, 0.6836, 0.716], ["Al", 0.6904, 0.7542, 0.7847], ["Al", 0.7876, 0.3693, 0.8351], ["N", 0.6924, 0.3624, 0.6578], ["Al", 0.3076, 0.4927, 0.7233], ["Al", 0.2067, 0.6781, 0.9343], ["Al", 0.2437, 0.4755, 0.8818], ["O", 0.1589, 0.5159, 0.9113], ["O", 0.3218, 0.1545, 0.9601], ["Al", 0.1381, 0.8453, 0.7274], ["O", 0.548, 0.688, 0.8071], ["N", 0.2582, 0.894, 0.8642], ["Al", 0.0027, 0.847, 0.6712], ["O", 0.2546, 0.2069, 0.7169], ["Al", 0.0702, 0.0684, 0.7238], ["Al", 0.963, 0.0729, 0.7869], ["N", 0.838, 0.4708, 0.8674], ["Al", 0.9677, 0.1421, 0.6704], ["Al", 0.1303, 0.5164, 0.7722], ["O", 0.197, 0.5091, 0.8074], ["O", 0.3616, 0.7928, 0.8115], ["O", 0.6709, 0.8419, 0.7551], ["Al", 0.5625, 0.4507, 0.7452], ["N", 0.4672, 0.1101, 0.7077], ["O", 0.4823, 0.9884, 0.6556], ["Al", 0.5398, 0.2078, 0.7888], ["N", 0.8194, 0.665, 0.9574], ["O", 0.6295, 0.6824, 0.6985], ["O", 0.9984, 0.8785, 0.9182], ["O", 0.5086, 0.5125, 0.9602], ["Al", 0.3911, 0.9422, 0.8919], ["O", 0.5278, 0.3414, 0.9194], ["Al", 0.5698, 0.06, 0.733], ["O", 0.7173, 0.6118, 0.909], ["O", 0.1638, 0.8615, 0.8029], ["O", 0.377, 0.6115, 0.8579], ["O", 0.1671, 0.8762, 0.6538], ["Al", 0.8816, 0.899, 0.8407], ["Al", 0.9698, 0.492, 0.8945], ["Al", 0.8343, 0.3247, 0.669], ["O", 0.8893, 0.9141, 0.7279], ["O", 0.5532, 0.5437, 0.6498], ["Al", 0.3857, 0.9281, 0.8356], ["O", 0.9069, 0.3316, 0.9136], ["Al", 0.5375, 0.2614, 0.6827], ["O", 0.8901, 0.6968, 0.7006], ["Al", 0.6463, 0.4885, 0.941], ["O", 0.1563, 0.7959, 0.9597], ["Al", 0.9977, 0.7343, 0.9394], ["O", 0.8564, 0.1153, 0.7658], ["O", 0.4269, 0.0846, 0.9114], ["Al", 0.3937, 0.3032, 0.8947], ["O", 0.9995, 0.7739, 0.7528], ["O", 0.5953, 0.4116, 0.7086], ["O", 0.8816, 0.2067, 0.9597], ["O", 0.0437, 0.5199, 0.9608], ["Al", 0.4827, 0.6318, 0.6711], ["O", 0.633, 0.7806, 0.8945], ["O", 0.6575, 0.1873, 0.7639], ["O", 0.3923, 0.4003, 0.8109], ["N", 0.3853, 0.4727, 0.9034], ["Al", 0.5179, 0.6112, 0.8795], ["O", 0.8673, 0.7037, 0.6489], ["N", 0.4535, 0.2719, 0.7637], ["O", 0.5241, 0.0366, 0.9609], ["Al", 0.8458, 0.7396, 0.7348], ["O", 0.089, 0.2253, 0.8038], ["Al", 0.542, 0.9133, 0.939], ["O", 0.9608, 0.4026, 0.7576], ["Zr", 0.1323, 0.1269, 0.9419], ["O", 0.2529, 0.8233, 0.7034], ["Al", 0.8354, 0.1555, 0.9227], ["O", 0.9553, 0.1032, 0.911], ["Al", 0.0514, 0.891, 0.7832], ["Al", 0.8139, 0.0224, 0.7314], ["Al", 0.3302, 0.7721, 0.7303], ["Al", 0.2808, 0.2781, 0.6787], ["O", 0.6724, 0.0218, 0.9117], ["Al", 0.3129, 0.8819, 0.7825], ["Al", 0.8328, 0.2571, 0.7776], ["O", 0.6513, 0.8508, 0.9569], ["Zr", 0.2833, 0.3156, 0.7774], ["Al", 0.9947, 0.3396, 0.7228], ["N", 0.1398, 0.2943, 0.6567], ["O", 0.7076, 0.619, 0.7582], ["O", 0.4264, 0.4851, 0.7485], ["O", 0.0029, 0.4603, 0.6533], ["N", 0.6506, 0.9746, 0.7099], ["N", 0.0529, 0.674, 0.9081], ["N", 0.364, 0.184, 0.6608], ["Al", 0.4918, 0.1879, 0.9416], ["O", 0.2593, 0.974, 0.7516], ["O", 0.9754, 0.9889, 0.656], ["Al", 0.3525, 0.4928, 0.9425], ["O", 0.4132, 0.2614, 0.8601], ["Zr", 0.0737, 0.8421, 0.8771], ["O", 0.6429, 0.3374, 0.9617], ["O", 0.0983, 0.0715, 0.7643], ["O", 0.212, 0.1796, 0.9021], ["O", 0.4356, 0.0465, 0.8052], ["Al", 0.6539, 0.9345, 0.8761], ["Al", 0.0386, 0.3781, 0.9429], ["N", 0.8844, 0.3101, 0.8151], ["N", 0.1038, 0.3269, 0.8635], ["Al", 0.3814, 0.647, 0.8192], ["Zr", 0.7914, 0.8123, 0.9301], ["O", 0.6066, 0.8213, 0.6542], ["O", 0.6011, 0.5419, 0.8562], ["O", 0.1841, 0.4068, 0.7531], ["O", 0.5148, 0.9529, 0.8635], ["N", 0.1777, 0.333, 0.9557], ["O", 0.3814, 0.8176, 0.9189], ["O", 0.8457, 0.3222, 0.7058], ["O", 0.1475, 0.4795, 0.7054], ["O", 0.4472, 0.9094, 0.7529], ["Al", 0.1624, 0.4706, 0.6677], ["Al", 0.3314, 0.9844, 0.6768], ["Zr", 0.7142, 0.5651, 0.677], ["Al", 0.0689, 0.1589, 0.8782], ["N", 0.8849, 0.8863, 0.7995], ["Al", 0.5919, 0.788, 0.7219], ["O", 0.3219, 0.6168, 0.6537], ["O", 0.0436, 0.0095, 0.8588], ["N", 0.9785, 0.1635, 0.711], ["Al", 0.7623, 0.5821, 0.8729], ["N", 0.8083, 0.1461, 0.6555], ["O", 0.9601, 0.9783, 0.9629], ["O", 0.3282, 0.6352, 0.9583]]}, "definitions": "The barrier for holes is the channel's valence edge less the insulator's, and that for electrons is the insulator's conduction edge less the channel's. By our own rule, the glass's valence edge passes over one filled level for every 20 anions, which in oxides usually puts it 0.2 to 0.7 eV under the highest, and with nitrogen can put it further. Its conduction edge passes over up to as many empty levels that are spread over fewer than ten atoms.", "run_times": ["r²SCAN and HSE06 on the channel's crystal (4 atoms): 11 s on 16 vCPUs (Intel Xeon).", "melt, quench and vibrations of the glass with PET-MAD, 6 runs (123 atoms): 1,452 to 2,868 s each on 4 vCPUs (AMD EPYC, Intel Xeon).", "r²SCAN relaxation of the glass in the DFT code, 6 runs (123 atoms): 143 to 448 s each on 16 vCPUs (AMD EPYC, Intel Xeon).", "levels of the glass in the DFT code, once with HSE06 and twice with dielectric-dependent PBE0, 6 runs (123 atoms): 158 to 233 s each on 16 vCPUs (AMD EPYC, Intel Xeon).", "melt and quench of the insulator on the channel with PET-MAD, 10 runs (306 atoms): 778 to 1,897 s each on 16 vCPUs (AMD EPYC, Intel Xeon).", "r²SCAN relaxation of the stack in the DFT code, 10 runs (396 atoms): 290 to 830 s each on 16 vCPUs (AMD EPYC)."]}